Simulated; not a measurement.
{"material": "amorphous SiO₂/largely crystalline HfO₂ with an oxide layer of 50% La and 50% Mo", "family": "dipole layers between amorphous silica and largely crystalline hafnia", "design": {"dopant": "La", "codopant": "Mo", "share": 50}, "added_cations_1e14_per_cm2": {"La": 3.63, "Mo": 3.63}, "method": "Learned potentials made this structure. NEP89 quenched the two films, and PET-MAD relaxed them, and then, with every mass set to 25 u, melted the middle of the stack at 5000 K, held it at 3200 K for 4.5 ps, cooled it to 1400 K in 9 ps and then to 100 K, and relaxed it. r²SCAN at 500 eV (PAW, Γ point, dipole correction) then relaxed it for up to 12 steps, towards 0.12 eV/Å. Atoms tagged 0 stayed where the potentials put them, and those tagged 2 moved as one body. The undoped stacks' and crystalline oxides' values were calculated beforehand in the DFT code, with the same PAW files. A threshold shift is the vacuum step of a blank, which is the same stack with a layer of HfO₂, less this stack's.", "check_against_measurements": "This method missed its check: for six elements, differences between mean shifts were 0.32 V off, where 0.25 was allowed and predicting no change gives 0.44. That supports a large change's direction, and not its size. The other quantities are unchecked. No measured shift was compared for Mo.", "limits": "There is no silicon channel, gate metal or fixed charge, and the layer was put at the interface by hand. The potentials have no explicit long-range electrostatics. PET-MAD's energies favour large dipoles more than r²SCAN's do, so it probably exaggerates differences between layers. The slab's free faces can set its gap. The melt's height is fixed by an assumed volume for each oxide, which the added thickness mostly repeats.", "note": "This is one small glass. Its step scatters from glass to glass by 0.6 to 1.2 V, depending on the layer, so only the mean of many is a prediction. A state's shares are as the DFT code divides it among the atoms, and another division would give other shares.", "zero_of_the_shifts": "The blank only adds HfO₂ to HfO₂, which should shift nothing, yet its vacuum step lies 0.26 ± 0.05 V from that of the stack with no layer, for an unknown cause. So the zero of these shifts is unsure by about that much, and those from the blank were mostly more negative than the measured ones.", "threshold_shift_of_all_cells_V": {"mean": -0.446, "standard_error": 0.066, "cells": 127, "mean_from_the_stack_with_no_layer": -0.179}, "r2SCAN": {"vacuum_step_hafnia_less_silica_eV": -0.461, "slab_gap_eV": 2.648, "highest_filled_state_shares": {"O": 0.95, "Si": 0.0, "Hf": 0.05, "La": 0.0, "Mo": 0.0}, "lowest_empty_state_shares": {"O": 0.39, "Si": 0.02, "Hf": 0.0, "La": 0.01, "Mo": 0.58}, "threshold_shift_V": -1.127, "largest_force_left_eV_per_angstrom": 0.101, "dopants": {"La": {"effective_coordination_number": 5.05, "oxygen_bond_angstrom": 2.427, "share_of_its_oxygens_on_Si": 0.11, "share_of_its_oxygens_on_Hf": 0.44}, "Mo": {"effective_coordination_number": 4.03, "oxygen_bond_angstrom": 1.804, "share_of_its_oxygens_on_Si": 0.26, "share_of_its_oxygens_on_Hf": 0.26}}, "Si_O_Si_bridges": 45, "oxygens_on_one_Si": 6, "O_O_bonds": 0}, "structure_from_the_learned_potentials": {"cell_angstrom": [10.5, 10.5, 30.0], "elements": "O Si O O Si O O O O O O O Si Si O O Si Si O O Si O O O O O O Si Si O Si Si O Si Si Si O Si O O O Si Si O O O O O Si Si O O Si Si O O O O O O Si O O O O Si O O O O Si O O O O Hf O O Hf O O O O O O O Hf O O O O O O Hf O O O O Hf O O O Hf Hf O O Hf Hf O O O O O O O O Hf O Hf O Hf Hf O Hf O Hf O Hf O Hf Hf O Hf O O Hf O Hf Hf O O Hf O Hf La O O Mo O La O O O O O Mo O O Mo O O Mo O O La O O O O La", "tags": "11101010001001110000010010011111101100010101111100010010000101001011001012222211221111222121212211221211112221111112122212222121211121212221121111111111111111111111111111", "positions_angstrom": [[3.792, 5.661, 10.11], [1.759, 5.638, 13.085], [10.072, 2.434, 11.107], [10.174, 3.996, 5.141], [8.576, 1.738, 11.004], [6.128, 1.006, 5.619], [5.642, 1.204, 10.093], [4.032, 7.667, 8.242], [0.287, 7.834, 7.457], [8.171, 8.088, 7.806], [5.361, 9.815, 12.709], [9.475, 1.37, 5.532], [5.433, 10.312, 6.513], [3.493, 4.152, 9.508], [9.471, 8.607, 9.819], [0.457, 9.516, 11.976], [9.619, 8.668, 8.206], [2.504, 10.096, 6.774], [2.319, 4.42, 5.519], [2.261, 8.677, 5.972], [0.765, 8.012, 5.912], [7.32, 6.926, 9.992], [1.303, 0.606, 6.402], [10.314, 9.224, 5.301], [8.62, 8.219, 12.143], [5.412, 8.695, 6.195], [7.575, 3.194, 5.443], [4.474, 5.962, 11.546], [5.423, 9.009, 11.306], [4.758, 3.432, 10.247], [8.082, 8.221, 10.621], [9.454, 9.581, 12.541], [2.11, 3.471, 10.08], [4.936, 7.294, 6.938], [5.645, 2.401, 11.171], [0.639, 3.675, 10.833], [6.409, 2.52, 7.745], [6.594, 1.3, 8.806], [6.242, 6.45, 7.385], [0.956, 4.495, 12.206], [8.523, 5.543, 8.365], [1.697, 8.483, 11.878], [10.264, 0.127, 6.186], [8.115, 1.342, 9.467], [3.369, 5.636, 12.688], [1.235, 7.099, 12.575], [5.106, 7.434, 11.625], [5.249, 6.253, 14.878], [9.132, 2.937, 5.849], [0.816, 5.0, 5.773], [6.099, 10.469, 7.996], [1.748, 5.487, 14.669], [6.217, 2.586, 6.12], [9.75, 4.507, 8.238], [10.268, 4.491, 9.753], [9.269, 3.171, 7.453], [0.504, 5.069, 7.371], [4.152, 6.164, 6.061], [0.719, 6.55, 5.209], [4.325, 9.457, 10.219], [3.755, 4.588, 6.292], [5.67, 4.98, 12.186], [2.544, 9.824, 8.367], [3.454, 4.271, 7.856], [2.157, 8.133, 10.337], [7.463, 6.754, 8.378], [7.265, 2.655, 11.494], [8.736, 0.425, 11.981], [3.888, 0.28, 6.372], [4.923, 3.544, 5.793], [3.264, 8.702, 9.275], [9.679, 10.195, 7.648], [10.44, 2.468, 16.369], [2.765, 2.468, 22.839], [0.039, 2.46, 23.034], [4.169, 7.71, 23.329], [2.797, 0.711, 24.79], [8.049, 0.712, 24.791], [7.986, 6.35, 17.475], [3.678, 0.465, 14.805], [0.033, 5.956, 23.038], [8.043, 4.211, 24.805], [1.126, 9.601, 19.053], [6.577, 4.128, 20.899], [4.921, 4.174, 17.323], [3.934, 4.251, 21.172], [9.416, 4.207, 23.33], [2.793, 4.208, 24.8], [0.358, 0.705, 24.849], [1.404, 0.767, 20.971], [2.756, 5.954, 22.842], [9.112, 2.32, 19.016], [8.006, 5.954, 22.844], [7.842, 5.796, 20.771], [8.015, 2.47, 22.844], [0.039, 9.455, 23.03], [6.382, 2.446, 18.944], [3.859, 5.99, 19.106], [1.506, 2.459, 24.422], [8.046, 7.708, 24.795], [3.927, 7.743, 21.161], [5.604, 7.714, 24.859], [5.313, 7.669, 19.387], [10.413, 0.734, 19.614], [1.44, 4.355, 20.572], [9.074, 4.185, 21.218], [4.169, 4.211, 23.329], [6.758, 2.462, 24.426], [5.285, 9.459, 23.038], [6.576, 5.762, 19.056], [9.174, 0.79, 21.218], [9.086, 6.237, 19.207], [9.206, 7.824, 21.195], [3.943, 0.512, 21.138], [3.786, 9.357, 19.091], [0.354, 7.708, 24.854], [5.13, 4.157, 19.398], [5.609, 0.711, 24.852], [9.421, 7.706, 23.326], [5.602, 4.211, 24.858], [7.676, 9.503, 20.773], [4.175, 0.713, 23.326], [2.794, 7.708, 24.797], [6.753, 5.96, 24.43], [5.29, 2.463, 23.036], [7.84, 2.532, 20.673], [5.282, 5.962, 23.043], [2.567, 9.436, 20.698], [2.763, 9.458, 22.841], [2.62, 5.909, 20.76], [10.214, 7.947, 19.429], [4.879, 0.619, 17.344], [1.505, 9.455, 24.422], [1.416, 7.526, 20.449], [8.015, 9.458, 22.842], [2.372, 2.611, 20.66], [0.351, 4.206, 24.856], [9.426, 0.707, 23.324], [6.756, 9.46, 24.424], [1.081, 2.248, 18.856], [9.061, 9.621, 19.285], [1.502, 5.955, 24.426], [8.035, 7.503, 15.601], [5.148, 0.705, 19.465], [6.071, 2.418, 16.604], [2.348, 1.257, 12.451], [4.903, 1.931, 12.534], [5.469, 4.706, 14.04], [6.864, 9.278, 10.618], [3.122, 5.647, 16.484], [3.588, 8.073, 16.361], [6.684, 7.607, 20.865], [2.908, 9.203, 12.706], [7.869, 10.099, 16.396], [8.697, 4.426, 17.262], [9.178, 9.046, 15.95], [6.903, 3.973, 14.665], [6.226, 7.538, 17.476], [3.7, 0.446, 13.054], [6.274, 9.485, 19.288], [0.212, 9.788, 16.44], [10.276, 3.431, 17.736], [9.608, 7.714, 17.39], [6.667, 0.823, 20.912], [2.674, 10.01, 17.059], [1.004, 4.697, 17.641], [3.85, 2.454, 19.339], [4.234, 3.703, 14.729], [9.41, 9.49, 14.159], [5.726, 8.583, 15.587]]}, "structure_after_r2SCAN": {"cell_angstrom": [10.5, 10.5, 30.0], "elements": "O Si O O Si O O O O O O O Si Si O O Si Si O O Si O O O O O O Si Si O Si Si O Si Si Si O Si O O O Si Si O O O O O Si Si O O Si Si O O O O O O Si O O O O Si O O O O Si O O O O Hf O O Hf O O O O O O O Hf O O O O O O Hf O O O O Hf O O O Hf Hf O O Hf Hf O O O O O O O O Hf O Hf O Hf Hf O Hf O Hf O Hf O Hf Hf O Hf O O Hf O Hf Hf O O Hf O Hf La O O Mo O La O O O O O Mo O O Mo O O Mo O O La O O O O La", "tags": "11101010001001110000010010011111101100010101111100010010000101001011001012222211221111222121212211221211112221111112122212222121211121212221121111111111111111111111111111", "positions_angstrom": [[3.698, 5.694, 10.096], [1.65, 5.766, 13.057], [10.04, 2.484, 11.122], [10.174, 3.996, 5.141], [8.543, 1.806, 10.998], [6.128, 1.006, 5.619], [5.624, 1.25, 10.078], [4.032, 7.667, 8.242], [0.287, 7.834, 7.457], [8.171, 8.088, 7.806], [5.273, 9.908, 12.658], [9.475, 1.37, 5.532], [5.433, 10.312, 6.513], [3.461, 4.179, 9.502], [9.453, 8.612, 9.815], [0.378, 9.618, 11.891], [9.619, 8.668, 8.206], [2.504, 10.096, 6.774], [2.319, 4.42, 5.519], [2.261, 8.677, 5.972], [0.765, 8.012, 5.912], [7.312, 6.944, 9.99], [1.303, 0.606, 6.402], [10.314, 9.224, 5.301], [8.572, 8.303, 12.147], [5.412, 8.695, 6.195], [7.575, 3.194, 5.443], [4.379, 6.055, 11.514], [5.381, 9.086, 11.272], [4.773, 3.508, 10.191], [8.055, 8.252, 10.619], [9.397, 9.675, 12.523], [2.097, 3.476, 10.088], [4.936, 7.294, 6.938], [5.623, 2.474, 11.128], [0.629, 3.704, 10.844], [6.409, 2.52, 7.745], [6.594, 1.3, 8.806], [6.242, 6.45, 7.385], [0.925, 4.575, 12.179], [8.523, 5.543, 8.365], [1.606, 8.57, 11.818], [10.264, 0.127, 6.186], [8.106, 1.372, 9.465], [3.265, 5.802, 12.663], [1.104, 7.205, 12.508], [5.032, 7.517, 11.55], [4.838, 6.694, 14.818], [9.132, 2.937, 5.849], [0.816, 5.0, 5.773], [6.099, 10.469, 7.996], [1.606, 5.667, 14.631], [6.217, 2.586, 6.12], [9.75, 4.507, 8.238], [10.27, 4.502, 9.743], [9.269, 3.171, 7.453], [0.504, 5.069, 7.371], [4.152, 6.164, 6.061], [0.719, 6.55, 5.209], [4.291, 9.534, 10.177], [3.755, 4.588, 6.292], [5.557, 5.106, 12.2], [2.544, 9.824, 8.367], [3.454, 4.271, 7.856], [2.13, 8.16, 10.312], [7.463, 6.754, 8.378], [7.229, 2.733, 11.463], [8.647, 0.499, 11.968], [3.888, 0.28, 6.372], [4.923, 3.544, 5.793], [3.257, 8.707, 9.267], [9.679, 10.195, 7.648], [9.993, 3.259, 16.317], [2.303, 3.258, 22.797], [-0.423, 3.25, 22.992], [3.707, 8.5, 23.287], [2.335, 1.501, 24.748], [7.587, 1.502, 24.749], [7.538, 7.071, 17.446], [3.61, 0.583, 14.693], [-0.429, 6.747, 22.996], [7.581, 5.001, 24.763], [0.682, 10.374, 19.0], [6.126, 4.899, 20.884], [4.572, 4.888, 17.295], [3.483, 5.047, 21.14], [8.954, 4.997, 23.288], [2.331, 4.999, 24.758], [-0.104, 1.495, 24.807], [0.943, 1.543, 20.919], [2.295, 6.744, 22.8], [8.646, 3.064, 18.953], [7.544, 6.744, 22.802], [7.392, 6.562, 20.731], [7.554, 3.26, 22.802], [-0.422, 10.245, 22.988], [5.937, 3.192, 18.967], [3.428, 6.742, 19.059], [1.045, 3.249, 24.38], [7.584, 8.498, 24.753], [3.475, 8.52, 21.118], [5.143, 8.504, 24.817], [4.868, 8.456, 19.338], [9.967, 1.508, 19.555], [0.991, 5.148, 20.536], [8.625, 4.961, 21.164], [3.707, 5.001, 23.287], [6.296, 3.253, 24.384], [4.824, 10.249, 22.996], [6.139, 6.507, 19.024], [8.726, 1.574, 21.166], [8.642, 7.026, 19.174], [8.761, 8.625, 21.157], [3.472, 1.283, 21.1], [3.333, 10.096, 19.052], [-0.107, 8.498, 24.812], [4.701, 4.921, 19.376], [5.147, 1.501, 24.81], [8.959, 8.496, 23.284], [5.14, 5.001, 24.816], [7.223, 10.289, 20.732], [3.713, 1.503, 23.284], [2.332, 8.498, 24.755], [6.291, 6.75, 24.388], [4.828, 3.254, 22.995], [7.392, 3.296, 20.642], [4.82, 6.752, 23.001], [2.103, 10.204, 20.656], [2.302, 10.248, 22.799], [2.181, 6.689, 20.722], [9.76, 8.731, 19.404], [4.379, 1.429, 17.352], [1.044, 10.245, 24.38], [0.966, 8.301, 20.406], [7.554, 10.248, 22.8], [1.91, 3.4, 20.636], [-0.11, 4.996, 24.814], [8.964, 1.497, 23.282], [6.294, 10.25, 24.382], [0.617, 3.06, 18.827], [8.602, 10.4, 19.234], [1.04, 6.745, 24.384], [7.607, 8.103, 15.567], [4.684, 1.487, 19.462], [5.799, 3.068, 16.641], [2.21, 1.392, 12.399], [4.802, 2.002, 12.44], [5.277, 5.122, 14.076], [6.831, 9.307, 10.586], [2.778, 6.275, 16.522], [3.147, 8.677, 16.347], [6.24, 8.384, 20.806], [2.811, 9.321, 12.627], [7.394, 10.758, 15.983], [8.232, 5.158, 17.267], [8.786, 9.699, 15.882], [6.766, 4.626, 14.791], [5.798, 8.297, 17.453], [3.58, 0.573, 12.94], [5.817, 10.278, 19.256], [-0.326, 10.623, 16.446], [9.842, 4.205, 17.7], [9.164, 8.479, 17.352], [6.203, 1.593, 20.911], [2.313, 10.661, 16.991], [0.545, 5.494, 17.579], [3.389, 3.244, 19.329], [4.222, 3.9, 14.702], [9.424, 9.674, 14.132], [5.339, 9.064, 15.403]]}, "run_times": ["melt and quench of 2 cells with the learned potential PET-MAD, 64 runs (170 atoms): 2,538 to 6,444 s each on 4 vCPUs (AMD EPYC, Intel Xeon).", "r²SCAN relaxation, 128 runs (170 atoms): 143 to 1,009 s each on 16 vCPUs (AMD EPYC, Intel Xeon).", "HSE06 single point, 4 runs (170 atoms): 505 to 1,265 s each on 16 vCPUs (AMD EPYC, Intel Xeon)."]}